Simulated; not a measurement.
{"formula": "Mg3WO6", "space_group": "P2_1/c", "property": "large polarons", "method": {"name": "r²SCAN, by Fröhlich's model and Feynman's solution of it, from the band masses, the Born charges and the vibrations at Γ", "program": "dft", "known_error": "In our tests on six simple semiconductors and halides, the electrons' coupling lay within 20% of the value that follows from measurements in five (listed by Devreese, arXiv:cond-mat/0004497) and was half of it in CuCl (whose measured phonon we took from memory), and holes, edges of d or f bands and compounds of Pb, Bi or Po weren't tested."}, "notes": ["The values leave out spin–orbit coupling.", "The remaining notes are on the crystal's structure and ground state.", "In a wide-gap oxide of Ti, V, Nb, Ta, Mo or W, the gap in r²SCAN is typically 0 to 15% below the measured edge of absorption, by our tests."], "caution": "Some of these results are doubtful; see the notes after them.", "structure": {"cell": {"a": 5.095, "b": 5.3, "c": 9.093, "beta": 123.81}, "sites": [["Mg", "2a", 0, 0, 0], ["Mg", "4e", 0.2287, 0.0527, 0.7363], ["W", "2d", 0.5, 0, 0.5], ["O", "4e", 0.1316, 0.1764, 0.4456], ["O", "4e", 0.2507, 0.6978, 0.4172], ["O", "4e", 0.3925, 0.074, 0.2636]], "relaxed_in": "r²SCAN", "starting_structure": "a calculated one from the Materials Project"}, "values": {"electron_frohlich_coupling": null, "electron_polaron_binding_meV": null, "electron_polaron_mass_m_e": null, "hole_frohlich_coupling": null, "hole_polaron_binding_meV": null, "hole_polaron_mass_m_e": null, "mean_longitudinal_polar_phonon_meV": null}, "ground_state": {"method": "r²SCAN", "program": "dft", "energy_above_hull_meV_per_atom": 62, "magnetic_order": "none"}, "notes_on_the_results": {"notes": ["A vibration at Γ is imaginary, at 64i cm⁻¹, so the crystal would distort. That vibration's kinetic energy is 53% O, 24% Mg and 23% W. The model can't be solved with that vibration. ε∞, which doesn't depend on the vibrations, is 4.11.", "The remaining notes are on the crystal's structure and ground state.", "Another structure of this formula, one from Alexandria in space group R-3, lies 29 meV per atom below the crystal."]}, "run_times": {"this_property": ["r²SCAN DFPT Γ-point phonons, permittivity and Born charges with their ground state (20 atoms, 54 k-points, further k-points of its own for the field's response): 45 s on 16 vCPUs (AMD EPYC).", "r²SCAN single point with band energies, 2 runs (20 atoms, 54 k-points): 11 s (bands at 105 k-points) and 12 s (bands at 197 k-points) on 16 vCPUs (AMD EPYC).", "r²SCAN single point with band energies, 4 runs (20 atoms, 54 k-points): from 11 s (bands at 1 k-point) to 17 s (bands at 19 k-points) on 4 vCPUs (AMD EPYC), summing to 58 s.", "Together these used 22 vCPU-minutes."]}}